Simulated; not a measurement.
{"formula": "Ba4Zr3TiO12", "space_group": "P4/mmm", "property": "Raman spectrum", "method": {"name": "harmonic modes at Γ, from force constants, Born charges and Raman tensors by perturbation theory in r²SCAN, with Placzek's formula for a powder's areas at 532 nm and 300 K, off resonance", "program": "The DFT code, with our own scripts for the modes, their symmetries and their areas", "known_error": "In our tests on 40 insulators, half of 110 measured Raman lines were met within 1.4%, and nine in ten within 7%; none of those crystals had an imaginary mode at Γ."}, "notes": ["Strongest means of largest area. Widths aren't calculated, and a narrow line may stand taller.", "The remaining notes are on the crystal's structure and ground state.", "The gap in r²SCAN is typically 20 to 30% too narrow, by our tests."], "caution": "Some of these results are doubtful; see the notes after them.", "structure": {"cell": {"a": 4.165, "c": 16.566}, "sites": [["Ba", "2g", 0, 0, 0.1278], ["Ba", "2g", 0, 0, 0.3831], ["Zr", "1c", 0.5, 0.5, 0], ["Zr", "2h", 0.5, 0.5, 0.2546], ["Ti", "1d", 0.5, 0.5, 0.5], ["O", "2e", 0, 0.5, 0.5], ["O", "2f", 0, 0.5, 0], ["O", "2h", 0.5, 0.5, 0.1276], ["O", "2h", 0.5, 0.5, 0.3836], ["O", "4i", 0, 0.5, 0.2544]], "relaxed_in": "r²SCAN", "starting_structure": "a calculated one from the Materials Project"}, "values": {"lines_allowed_by_symmetry": 14, "strongest_line_cm-1": null, "strongest_line_percent_of_area": null, "strongest_line_efficiency_1e-9_per_cm_per_sr": null, "total_efficiency_1e-9_per_cm_per_sr": null, "lines": [{"frequency_cm-1": 66, "symmetry": "Eg", "area_percent_of_strongest": null, "kinetic_energy_and_motion": "Ba 72%, Zr 22%"}, {"frequency_cm-1": 89, "symmetry": "Eg", "area_percent_of_strongest": null, "kinetic_energy_and_motion": "Ba 99%"}, {"frequency_cm-1": 112, "symmetry": "A1g", "area_percent_of_strongest": null, "kinetic_energy_and_motion": "Ba 87%"}, {"frequency_cm-1": 126, "symmetry": "Eg", "area_percent_of_strongest": null, "kinetic_energy_and_motion": "Zr 40%, O 32%, Ba 27%"}, {"frequency_cm-1": 140, "symmetry": "A1g", "area_percent_of_strongest": null, "kinetic_energy_and_motion": "Ba 99%"}, {"frequency_cm-1": 182, "symmetry": "A1g", "area_percent_of_strongest": null, "kinetic_energy_and_motion": "Zr 65%, O 22%"}, {"frequency_cm-1": 204, "symmetry": "B1g", "area_percent_of_strongest": null, "kinetic_energy_and_motion": "O 100%"}, {"frequency_cm-1": 205, "symmetry": "Eg", "area_percent_of_strongest": null, "kinetic_energy_and_motion": "O 69%, Zr 30%"}, {"frequency_cm-1": 254, "symmetry": "Eg", "area_percent_of_strongest": null, "kinetic_energy_and_motion": "O 95%"}, {"frequency_cm-1": 292, "symmetry": "Eg", "area_percent_of_strongest": null, "kinetic_energy_and_motion": "O 100%"}, {"frequency_cm-1": 403, "symmetry": "A1g", "area_percent_of_strongest": null, "kinetic_energy_and_motion": "O 77%, Zr 23%"}, {"frequency_cm-1": 513, "symmetry": "Eg", "area_percent_of_strongest": null, "kinetic_energy_and_motion": "O 98%"}, {"frequency_cm-1": 699, "symmetry": "A1g", "area_percent_of_strongest": null, "kinetic_energy_and_motion": "O 94%"}, {"frequency_cm-1": 711, "symmetry": "A1g", "area_percent_of_strongest": null, "kinetic_energy_and_motion": "O 99%"}], "optical_modes_by_where_symmetry_allows_them": {"Raman": "6A1g + B1g + 7Eg", "infrared": "9A2u + 12Eu", "neither Raman nor infrared": "3B2u"}, "mean_electronic_permittivity": 4.8}, "ground_state": {"method": "r²SCAN", "program": "dft", "energy_above_hull_meV_per_atom": 12, "magnetic_order": "none"}, "notes_on_the_results": {"notes": ["By the unsettled areas, the line of largest area, at 699 cm⁻¹ and of symmetry A1g, has an efficiency of 42.0 × 10⁻⁹ per cm and steradian, and 31% of the area of all the lines. Together, they have 136 × 10⁻⁹ per cm and steradian.", "The line at 711 cm⁻¹ is 92% as strong as the strongest, so a small error could make them change places.", "No strongest line or area counts as a value, since the structure is unstable as calculated.", "In the vibration at 699 cm⁻¹, with the largest move of an atom taken as 0.1 Å, the first-order changes of length include 0.00 to +0.08 Å for Ti–O (1.93 to 2.08 Å long, and changing most at 1.93) and −0.10 to +0.11 Å for Zr–O (2.08 to 2.14 Å long, and changing most at 2.10).", "For the three strongest lines by the unsettled areas, the sites with at least 15% of the kinetic energy are: O3 (57%) and O4 (35%) in the A1g line at 699 cm⁻¹; O4 (61%) and O3 (38%) in the A1g line at 711 cm⁻¹; Ba2 (69%) and Ba1 (30%) in the A1g line at 140 cm⁻¹. An element's sites are numbered in the structure's order.", "With a least direct gap of only 2.43 eV in r²SCAN, the Raman strengths are rough, and in our test a gap of 1.2 eV gave ZnO the wrong strongest line. They grow fast as a gap narrows, so any error in the gap shows in them, and a laser of 2.33 eV that is near the real gap, or above it, gives other strengths, by resonance.", "An imaginary frequency means that in r²SCAN the crystal would distort along that vibration. Moving the atoms along the vibration at 324i cm⁻¹ would lower the space group to Amm2 or Pmm2, or further, depending on how its components are combined.", "An imaginary mode, Eu at 324i cm⁻¹, isn't Raman-active, and so isn't among the lines.", "Its harmonic spectrum, by frozen waves, has a mode of 324i cm⁻¹ at Γ, so the crystal may distort at 0 K, and all of this is for the undistorted structure."]}, "run_times": {"this_property": ["r²SCAN DFPT Γ-point phonons, permittivity and Born charges with their ground state (20 atoms, 50 k-points, further k-points of its own for the field's response): 34 s on 16 vCPUs (AMD EPYC).", "r²SCAN DFPT Raman tensors and χ⁽²⁾ with their ground state (20 atoms, 72 k-points, further k-points of its own for the field's response): 3.0 min on 16 vCPUs (Intel Xeon).", "Together these used 57 vCPU-minutes."]}}